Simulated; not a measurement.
{"what": "the Al 2p XPS line, atom by atom", "series": ["the Al 2p line in this stack, by the atom's bonds and depth, with typical atoms of the commonest and the most unlike bondings", "the Al 2p line of Al in each bonding at an interface, from that of the amorphous Al₂O₃ there, by the stack"], "stack": "Al₂O₃ on 4H-SiC(0001)", "model": "The clean cell has 285 atoms and is 11.1 × 11.1 Å in the plane. It repeats 12 Å of 4H-SiC and 12 Å of amorphous Al₂O₃, with no vacuum. The cell is a periodic stack of 12 Å of 4H-SiC(0001), at its own r²SCAN lattice in the plane, and 12 Å of amorphous Al₂O₃, of about 3.1 g/cm³. The channel's two faces have 13 Si–O, 7 C–Al, 6 C–O, 2 C–H and 2 Si–H bonds. The film has just enough oxygen to close every shell. The learned potentials NEP89 and PET-MAD melted the film and cooled it over about 90 ps, with restraints that kept the faces' chosen bonds, the layers and a small dipole, and kept it from crystallising. It was chosen from several such quenches for a clean gap and a weak field in the channel, in r²SCAN. r²SCAN made and undid 12 defects in it, to let it settle, and relaxed its atoms and its period. A real interface has many local structures, and this is only one model. The disorder of so small a cell leaves a built-in field of about 0.9 V/nm in the film, in HSE06, which shifts its levels with depth.", "method": "XPS binding energies by ΔSCF in VASP 6.6.1, with plane waves to 420 eV and PAW potentials, in the screened hybrid HSE06, the meta-GGA r²SCAN and the GGA PBEsol, each self-consistent. A binding energy is the total energy with one core electron taken from one atom, less the ground state's, with the atoms held. The valence electrons relax about the hole. The hole is spherical and has no spin, and the other core electrons are frozen, so there are no multiplets, spin–orbit splittings, satellites or widths. The structures were relaxed beforehand in our DFT code's HSE06. The runs have the one k-point (¼, ¼, ¼). The electron leaves the cell, and the hole's periodic images are removed by this study's own solution of Komsa and Pasquarello's model, with the layers' calculated optical permittivities. That leaves a lone hole at its nearest interface, with the thick layer on each side going on for ever, and with any layer of under 8.5 Å between them as it is. No layer has free carriers. The PAW files are Al_GW, C, H, O and Si_GW. VASP's warning from BRMIX comes once, as a charged cell's run starts from neutral atoms' densities, and is harmless there. Where mixing didn't settle, a run went on by direct minimisation, and any error from FEXCP is that first try's.", "known_errors": "Against measurements, this study's HSE06 values (r²SCAN's at metals) were off on average by 0.32 eV (28.4%) in 55 shifts of atoms at interfaces or defects (with the right sign in 50 of the 51 of 0.3 eV or more), 0.33 eV (12.1%) in 16 shifts between layers (with the right sign in 16 of the 16 of 0.3 eV or more) and 0.42 eV (42% of a typical shift of 1 eV) in 38 lines counted from another element's or from a metal's Fermi level. Our marks are 25% with nine right signs in ten for each of the first two groups, and 0.5 eV for the third. By those, the first misses. Without GeO₂'s values, whose miss led us to change Ge's PAW file, the first group was 0.29 eV (26.6%) off, and the first misses. 49 more measured values have no calculated one. A measured peak's assignment to a bonding is itself often inferred, and some were measured on another shell, as Ga's and Ge's 3d. As a test of the frozen core, HSE06's shifts between gas molecules were set against all-electron ΔSCF in PySCF: Al 2p was, on average over 2 shifts, 0.15 eV (12%) off. In r²SCAN, a cell of twice the area moved six shifts in three clean stacks by up to 0.04 eV (4% of a shift of 1 eV), and a 4 × 4 mesh of k-points by up to 0.01. A shift between two layers includes this model's interface dipole. Its error can only be judged from the band offsets, which have the functional's own error too. In our DFT code's HSE06 its barrier for holes from 4H-SiC into amorphous Al₂O₃, at its (0001) face, is 0.25 eV (14%) under one laboratory's measurement.", "conventions": "A shift is positive where the binding energy is higher, and counts from a layer's mean line in the clean stack: Al 2p from that of the amorphous Al₂O₃. A mean line is that of the layer's regular inner atoms, with their mean initial state and the mean screening of up to three of them. A shift's initial-state part is that of the core's Kohn–Sham level in the ground state, and its final-state part is the rest, which comes from how the hole is screened. Each binding energy is calculated as a difference from the same line in a gas, and put on an absolute scale by the measured Al 2p at 79.33 eV in Al(C₅H₇O₂)₃ (as given in Schaaf, Lawrence Berkeley Laboratory preprint LBL-4176, 1975, on an old scale that is probably about 0.2 eV low). A shift uses no measured value. The valence edge of 4H-SiC is its bulk's, at the layer's middle in the clean stack, in each functional's own bands, and a crystal's includes spin–orbit coupling. Its distance from this cell's last filled level is our DFT code's, with r²SCAN's for PBEsol. A measurement from the Fermi level is higher by that level's height over the edge. An IAO charge is an atom's charge in our DFT code's intrinsic atomic orbitals, in HSE06, without the hole. Atoms keep their numbers in the clean stack. A depth counts from the plane that divides two layers, which an interface's own atoms can lie on either side of. Interface 1 is the Si face, (0001), of 4H-SiC under Al₂O₃. Interface 2 is the C face, (000-1), of 4H-SiC under Al₂O₃.", "mean_lines": [{"line": "Al 2p", "layer": "amorphous Al₂O₃", "inner_atoms": 27, "of_which_a_hole_counts_in_the_mean": 3, "shift_eV": "the zero", "Al 2p binding energy from the valence edge of 4H-SiC, eV": {"HSE06": 74.03, "r²SCAN": 74.46, "PBEsol": 74.61}, "standard_deviation_of_their_initial_state_shifts_in_PBEsol_eV": 0.41, "slope_of_the_layer's_initial_state_shifts_along_z_in_PBEsol_eV_per_nm": 0.51, "part of the line that is screening by the other layers, in the continuum model, eV": -0.1}], "atoms_with_a_hole": [{"atom": "Al217", "place": "1.9 Å into the amorphous Al₂O₃ from interface 1", "bonds_angstrom": {"O205": 1.813, "O191": 1.854, "O223": 1.901, "O164": 1.918, "O165": 2.045, "O155": 2.139}, "iao_charge": 1.27, "Al 2p shift, eV": {"HSE06": -0.91, "r²SCAN": -0.87, "PBEsol": -0.88}, "parts_of_PBEsol's_shift_eV": {"initial_state": -0.7, "final_state": -0.18}}, {"atom": "Al264", "place": "2.0 Å into the amorphous Al₂O₃ from interface 1", "bonds_angstrom": {"O213": 1.788, "O191": 1.803, "O285": 1.818, "O165": 1.847, "O160": 2.153}, "iao_charge": 1.34, "Al 2p shift, eV": {"HSE06": -0.64, "r²SCAN": -0.63, "PBEsol": -0.61}, "parts_of_PBEsol's_shift_eV": {"initial_state": -0.53, "final_state": -0.08}}, {"atom": "Al273", "place": "3.1 Å into the amorphous Al₂O₃ from interface 1", "bonds_angstrom": {"O191": 1.773, "O226": 1.787, "O182": 1.858, "O238": 1.886}, "iao_charge": 1.32, "Al 2p shift, eV": {"HSE06": -0.43, "r²SCAN": -0.42, "PBEsol": -0.41}, "parts_of_PBEsol's_shift_eV": {"initial_state": -0.32, "final_state": -0.09}}, {"atom": "Al253", "place": "4.5 Å into the amorphous Al₂O₃ from interface 1", "bonds_angstrom": {"O278": 1.756, "O242": 1.771, "O187": 1.783, "O271": 1.797}, "iao_charge": 1.32, "Al 2p shift, eV": {"HSE06": -0.06, "r²SCAN": -0.06, "PBEsol": -0.06}, "parts_of_PBEsol's_shift_eV": {"initial_state": -0.03, "final_state": -0.03}}, {"atom": "Al279", "place": "5.9 Å into the amorphous Al₂O₃ from interface 2", "bonds_angstrom": {"O203": 1.81, "O284": 1.812, "O184": 1.86, "O232": 1.863, "O230": 1.939}, "iao_charge": 1.34, "Al 2p shift, eV": {"HSE06": -0.01, "r²SCAN": 0.0, "PBEsol": -0.01}, "parts_of_PBEsol's_shift_eV": {"initial_state": -0.04, "final_state": 0.03}}, {"atom": "Al209", "place": "5.8 Å into the amorphous Al₂O₃ from interface 2", "bonds_angstrom": {"O212": 1.742, "O182": 1.835, "O242": 1.887, "O250": 1.889, "O204": 1.896, "O252": 2.068}, "iao_charge": 1.28, "Al 2p shift, eV": {"HSE06": -0.46, "r²SCAN": -0.42, "PBEsol": -0.44}, "parts_of_PBEsol's_shift_eV": {"initial_state": -0.38, "final_state": -0.06}}, {"atom": "Al228", "place": "5.3 Å into the amorphous Al₂O₃ from interface 2", "bonds_angstrom": {"O284": 1.779, "O276": 1.801, "O258": 1.827, "O241": 1.864}, "iao_charge": 1.36, "Al 2p shift, eV": {"HSE06": 0.54, "r²SCAN": 0.52, "PBEsol": 0.51}, "parts_of_PBEsol's_shift_eV": {"initial_state": 0.48, "final_state": 0.03}}, {"atom": "Al207", "place": "1.6 Å into the amorphous Al₂O₃ from interface 2", "bonds_angstrom": {"O170": 1.752, "O178": 1.754, "O237": 1.885, "O282": 1.902, "O171": 1.935}, "iao_charge": 1.28, "Al 2p shift, eV": {"HSE06": -0.38, "r²SCAN": -0.37, "PBEsol": -0.36}, "parts_of_PBEsol's_shift_eV": {"initial_state": -0.09, "final_state": -0.27}}, {"atom": "Al263", "place": "1.5 Å into the amorphous Al₂O₃ from interface 2", "bonds_angstrom": {"O167": 1.772, "O174": 1.826, "O171": 1.826, "O283": 1.889}, "iao_charge": 1.36, "Al 2p shift, eV": {"HSE06": 1.04, "r²SCAN": 0.98, "PBEsol": 0.93}, "parts_of_PBEsol's_shift_eV": {"initial_state": 1.24, "final_state": -0.31}}, {"atom": "Al245", "place": "1.3 Å into the amorphous Al₂O₃ from interface 2", "bonds_angstrom": {"O229": 1.812, "O259": 1.813, "O216": 1.847, "C9": 2.024}, "iao_charge": 1.2, "Al 2p shift, eV": {"HSE06": -0.23, "r²SCAN": -0.24, "PBEsol": -0.2}, "parts_of_PBEsol's_shift_eV": {"initial_state": 0.24, "final_state": -0.44}}, {"atom": "Al249", "place": "1.1 Å into the amorphous Al₂O₃ from interface 2", "bonds_angstrom": {"O178": 1.796, "O256": 1.865, "O173": 1.933, "C4": 2.062, "O227": 2.14}, "iao_charge": 1.18, "Al 2p shift, eV": {"HSE06": -0.59, "r²SCAN": -0.6, "PBEsol": -0.58}, "parts_of_PBEsol's_shift_eV": {"initial_state": -0.05, "final_state": -0.53}}], "agreement_of_the_functionals_on_those_shifts": {"margin": 0.1, "all methods": {"on_each_atom's_sign": {"agree": 9, "disagree": 0, "too_close_to_tell": 2}, "on_each_pair's_order": {"agree": 50, "disagree": 0, "too_close_to_tell": 5}}, "r²SCAN against HSE06": {"on_each_atom's_sign": {"agree": 9, "disagree": 0, "too_close_to_tell": 2}, "on_each_pair's_order": {"agree": 50, "disagree": 0, "too_close_to_tell": 5}, "mean_difference": 0.00182, "mean_absolute_difference_as_percent_of_the_mean_size": 4.2, "mean_absolute_difference_in_changes_between_atoms_as_percent_of_their_mean_size": 4.9}, "PBEsol against HSE06": {"on_each_atom's_sign": {"agree": 9, "disagree": 0, "too_close_to_tell": 2}, "on_each_pair's_order": {"agree": 50, "disagree": 0, "too_close_to_tell": 5}, "mean_difference": 0.00182, "mean_absolute_difference_as_percent_of_the_mean_size": 5.7, "mean_absolute_difference_in_changes_between_atoms_as_percent_of_their_mean_size": 6.3}}, "PBEsol's initial-state shifts of all the Al atoms, with no hole": [{"layer": "amorphous Al₂O₃", "bonded_to": "three O and one C", "atoms": 6, "mean_eV": 0.18, "range_eV": [-0.25, 0.61]}, {"layer": "amorphous Al₂O₃", "bonded_to": "four O and one C", "atoms": 1, "mean_eV": -0.05}, {"layer": "amorphous Al₂O₃", "bonded_to": "four O", "atoms": 19, "mean_eV": 0.12, "range_eV": [-0.77, 1.24]}, {"layer": "amorphous Al₂O₃", "bonded_to": "five O", "atoms": 19, "mean_eV": 0.0, "range_eV": [-0.95, 1.06]}, {"layer": "amorphous Al₂O₃", "bonded_to": "six O", "atoms": 5, "mean_eV": -0.22, "range_eV": [-0.7, 0.34]}], "median minutes for one hole on 32 CPUs, with each functional starting from the last one's orbitals": {"PBEsol": 2.9, "r²SCAN": 3.6, "HSE06": 18.8}, "run_times": ["single points of the ground state in VASP, in PBEsol, then r²SCAN, then HSE06 (285 atoms): 1,320 s on 32 vCPUs (AMD EPYC).", "single points with a core hole in VASP, in PBEsol, then r²SCAN, then HSE06, 11 runs (285 atoms): 1,060 to 2,027 s each on 32 vCPUs (AMD EPYC, Intel Xeon)."]}